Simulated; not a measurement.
{"property": "core-level binding energies and their shifts (XPS)", "surface": "α-cristobalite SiO₂(101) with 4.9 single silanols per nm²", "species": "SiH3(NiPr2) ((diisopropylamino)silane), adsorbed whole. No atom of it is within bonding distance of the surface. It accepts 1 hydrogen bond.", "structure_from": "r²SCAN+rVV10 in our DFT code relaxed it, after a search with a learned potential. It's the lowest structure found in which the adsorbate stays whole, and its reactions, which may lead lower, weren't searched for. In that functional it lies at -0.80 eV from the clean slab and the free adsorbate.", "series": ["Core levels after adsorption of the monoaminosilanes on α-cristobalite SiO₂(101) with 4.9 single silanols per nm², changing the amino group", "Core levels after adsorption of SiH3(NiPr2) on hydroxylated crystalline oxides, changing the oxide", "Core levels after adsorption of SiH3(NiPr2) on hydroxylated SiO₂, changing its form and face", "Core levels after adsorption of SiH3(NiPr2) on the metals, nitrides and oxides that meet in selective deposition, changing the surface", "Core levels after adsorption of SiH3(NiPr2) on α-cristobalite SiO₂(101), changing how the surface is ended"], "slab": "The slab was cut from the bulk crystal, with two sheets of tetrahedra. Its lowest layers are held at the bulk's places, and their cut bonds are capped with H. Its top was annealed with the learned potential PET-MAD-S 1.6, and r²SCAN+rVV10 then chose among several forms. Here its cell has 64 O, 33 Si, 33 H, 6 C and N in all, on 1.63 nm², which makes 0.61 of the added species per nm².", "definition": "A binding energy is the energy that takes one electron out of that atom's core shell, with the other electrons relaxed and the nuclei held, as in the main line of an X-ray photoelectron spectrum (XPS). It counts from the clean face's vacuum level, with the substrate's own lines held where they are on the clean face, as spectra are aligned in practice. A measured spectrum counts from the sample's Fermi level, and so lies several eV lower, so it's the distances between the lines here, the substrate's included, that compare with one. A shift is this line less the other, so that a positive one is a higher binding energy. Its initial-state part is the change in the depth of the shell's Kohn–Sham level without a hole, and its final-state part is the rest, which is negative where the hole is better screened. Satellites, multiplets and vibrations are left out.", "method": "Plane-wave PAW DFT in VASP 6.6.1, in r²SCAN, HSE06 and PBEsol, all on that one structure, with a cutoff of 450 eV, real-space projectors, Gaussian smearing of 0.05 eV, the Γ point, and the Coulomb kernel cut off across the vacuum. The PAW files are O, Si_GW, H, C and N_GW. Each energy is the difference of two self-consistent total energies, with and without the hole (ΔSCF). The hole is spherical and has no spin, and the rest of the core is frozen. The runs have no spin. The electron leaves the slab. Our own classical correction turns the thin slab, with a hole in every cell, into a thick solid with one hole. It treats the hole as a charge in a layered dielectric (after Komsa and Pasquarello, Phys. Rev. Lett. 110, 095505, 2013), whose permittivity is the slab's own answer to a field in r²SCAN. With a hole the bands' fillings are held, with few or no empty bands, so VASP's warnings of too few bands and of their order are expected. The energy is minimised until a step gains under 3 meV, or for at most 16 steps (twice, if those still gain over 30), in PBEsol from the ground state's orbitals, and then in each other functional from the last one's. That aims at the state which grows out of the ground state, though where the hole pulls an empty level down, electrons can drift into it. Charges are Bader's, from critic2, and count the hole's own. They're only a rough guide to a shift, since a hole makes its atom's basin swell, and the border between two atoms of one element moves easily. So a species' gain of Bader electrons overstates what the hole draws from the slab, most of all where its atom is bonded to the surface. A bond here is a distance within about 0.4 Å of the sum of two covalent radii.", "scale": "The calculation gives only differences, so each functional is made to match one measured line of each element, which no shift depends on: Si 2p3/2 at 107.1 eV in SiH4 gas (our estimate from the 107.3 eV that Ozaki et al., 2016 give for Si 2p, which we take for the doublet's centre); N 1s at 405.52 eV in NH3 gas (as given by Jana and Herbert, 2023); C 1s at 290.84 eV in CH4 gas (as given by Wang and Chong, 2025); O 1s at 539.9 eV in H2O gas (as given by Ozaki et al., 2016).", "known_errors": "Our lab check was on OH, water and small molecules on oxides, half of them on TiO₂. r²SCAN missed 14 measured shifts between two lines of one element in one sample by 0.30 eV on average, or 11% of their mean size (HSE06 by 0.31 eV and PBEsol by 0.29 eV), and by 1.1 at most, and had the right sign in 14 of the 14 of 0.2 eV or more. It missed 4 distances between lines of unlike elements by 0.34 eV on average, or 0.16% (HSE06 by 0.26 eV and PBEsol by 0.53 eV), and by 0.5 at most. That met our own marks. It had no case like this one, with such a species on this sort of substrate, so these values' errors may be larger. On the molecules by which we chose the PAW files, r²SCAN's shifts differed on average from those of all-electron PySCF, whose whole core relaxes, by 0.18 eV for Si (7%; 6 molecules; 0.11 eV in the final-state part alone), 0.04 eV for N (1%; 8 molecules; 0.02 eV in the final-state part alone), 0.05 eV for C (1%; 10 molecules; 0.03 eV in the final-state part alone) and 0.03 eV for O (2%; 8 molecules; 0.05 eV in the final-state part alone). In tests on a few insulators and semiconductors, a line moved by 0.03 eV on average and 0.16 at most with the holes twice as far apart, at the same coverage (21 holes, in PBEsol); by 0.03 eV on average and 0.10 at most with a thicker slab (9 holes, in PBEsol); by 0.01 eV on average and 0.08 at most with a finer k-mesh (15 holes, in PBEsol); by 0.03 eV on average and 0.13 at most with a cutoff of 600 eV and exact projectors (9 holes, in r²SCAN). Between our thin slabs of one compound, the distance of the substrate's own lines from each other varies by up to about 0.4 eV (0.7 in SrTiO₃). No shift of a surface species from a free molecule was checked against measurements, and such a one also has the error of the face's vacuum level. The lines are for this coverage, and include the field of the species in the other cells. In three PBEsol tests outside metals, a quarter of the coverage moved a line by 0.14 to 0.37 eV, or 14 to 27% of the species' change to the vacuum level. A line also depends on its structure: bonds 0.02 Å shorter moved one molecule's Hf 4f by 0.22 eV.", "substrate": {"about": "Its own lines are of a hole on one atom near the clean slab's middle, which is only 4 Å under its outermost atoms, moved by their initial-state shifts to the mean of that element's atoms there.", "binding_energy_eV": {"Si 2p3/2": {"r²SCAN": 108.64, "HSE06": 108.69, "PBEsol": 108.4}, "O 1s": {"r²SCAN": 537.97, "HSE06": 537.95, "PBEsol": 537.94}}, "electronic_permittivity_in_the_slab's_middle_in_r²SCAN": 2.2, "change_of_the_vacuum_level_from_the_clean_face's_in_r²SCAN_eV": -0.51}, "lines": [{"line": "Si 2p3/2", "atom": "Si1", "which_is": "Si in SiH3(NiPr2) (which has no bond to the surface), bonded to 3 H and N", "atoms_like_it_with_itself": 1, "bond_lengths_ang": {"H": [1.48, 1.48, 1.49], "N": [1.75]}, "height_over_the_clean_face's_outermost_heavy_atom_ang": 2.5, "binding_energy_eV": {"r²SCAN": 106.74, "HSE06": 106.77, "PBEsol": 106.69}, "shifts": [{"from": "the substrate's own line", "eV": {"r²SCAN": -1.9, "HSE06": -1.92, "PBEsol": -1.71}, "initial-state_part_in_r²SCAN_eV": -1.59, "final-state_part_in_r²SCAN_eV": -0.31}, {"from": "free SiH3(NiPr2)'s Si bonded to 3 H and N", "eV": {"r²SCAN": 0.33, "HSE06": 0.33, "PBEsol": 0.3}, "initial-state_part_in_r²SCAN_eV": 0.96, "final-state_part_in_r²SCAN_eV": -0.63}], "in_r²SCAN": {"bader_charge_without_and_with_the_hole_e": [2.73, 2.05], "species'_gain_of_bader_electrons_with_the_hole": 0.07, "correction_for_the_hole's_images_already_included_eV": 2.32}}, {"line": "N 1s", "atom": "N2", "which_is": "N in SiH3(NiPr2) (which has no bond to the surface), bonded to 2 C and Si", "atoms_like_it_with_itself": 1, "bond_lengths_ang": {"C": [1.49, 1.49], "Si": [1.75]}, "hydrogen_bonds": ["accepted from O, 1.80 Å from the H"], "height_over_the_clean_face's_outermost_heavy_atom_ang": 2.2, "binding_energy_eV": {"r²SCAN": 404.11, "HSE06": 404.16, "PBEsol": 404.27}, "shifts": [{"from": "free SiH3(NiPr2)'s N bonded to 2 C and Si", "eV": {"r²SCAN": 0.48, "HSE06": 0.49, "PBEsol": 0.47}, "initial-state_part_in_r²SCAN_eV": 1.23, "final-state_part_in_r²SCAN_eV": -0.75}], "in_r²SCAN": {"bader_charge_without_and_with_the_hole_e": [-1.5, -1.32], "species'_gain_of_bader_electrons_with_the_hole": 0.09, "correction_for_the_hole's_images_already_included_eV": 2.3}}, {"line": "C 1s", "atom": "C3", "which_is": "C in SiH3(NiPr2) (which has no bond to the surface), bonded to H, N and 2 C", "atoms_like_it_with_itself": 2, "bond_lengths_ang": {"H": [1.1], "N": [1.49], "C": [1.52, 1.53]}, "height_over_the_clean_face's_outermost_heavy_atom_ang": 2.0, "binding_energy_eV": {"r²SCAN": 291.44, "HSE06": 291.49, "PBEsol": 291.47}, "shifts": [{"from": "free SiH3(NiPr2)'s C bonded to H, N and 2 C", "eV": {"r²SCAN": 0.08, "HSE06": 0.09, "PBEsol": 0.04}, "initial-state_part_in_r²SCAN_eV": 0.73, "final-state_part_in_r²SCAN_eV": -0.65}], "in_r²SCAN": {"bader_charge_without_and_with_the_hole_e": [0.35, -0.72], "species'_gain_of_bader_electrons_with_the_hole": 0.05, "correction_for_the_hole's_images_already_included_eV": 2.29}}, {"line": "C 1s", "atom": "C4", "which_is": "C in SiH3(NiPr2) (which has no bond to the surface), bonded to 3 H and C", "atoms_like_it_with_itself": 4, "bond_lengths_ang": {"H": [1.09, 1.09, 1.09], "C": [1.52]}, "height_over_the_clean_face's_outermost_heavy_atom_ang": 2.0, "binding_energy_eV": {"r²SCAN": 290.29, "HSE06": 290.29, "PBEsol": 290.27}, "shifts": [{"from": "free SiH3(NiPr2)'s C bonded to 3 H and C (the one at 290.21 eV in r²SCAN, 1.53 Å from its heavy neighbour)", "eV": {"r²SCAN": 0.07, "HSE06": 0.07, "PBEsol": 0.02}, "initial-state_part_in_r²SCAN_eV": 0.72, "final-state_part_in_r²SCAN_eV": -0.65}], "in_r²SCAN": {"bader_charge_without_and_with_the_hole_e": [0.05, -1.1], "species'_gain_of_bader_electrons_with_the_hole": 0.04, "range_of_the_like_atoms'_initial-state_shifts_from_this_one_eV": [-0.14, 0.16], "correction_for_the_hole's_images_already_included_eV": 2.29}}], "agreement_of_the_functionals": {"shifts_whose_sign_they_agree_on": 3, "shifts_whose_sign_they_disagree_on": 0, "other_shifts_within_0.1_eV_of_zero_in_one_or_more": 2, "their_mean_span": "0.07 eV, or 12% of the shifts' mean size"}, "clean_face's_top_atoms'_binding_energies_in_r²SCAN_eV": ["Si bonded to 4 O, 1.4 Å deep: 108.74", "Si bonded to 4 O, 1.8 Å deep: 108.64", "Si bonded to 4 O, 2.3 Å deep: 108.73", "Si bonded to 4 O, 2.9 Å deep: 108.63"], "structure": {"about": "In Å, with z along the outward normal. The atoms with lines are numbered, and the rest of the species and the slab's nearest atoms follow.", "cell_ang": [[12.857, 0.0, 0.0], [-2.052, 12.692, 0.0], [0.0, 0.0, 24.0]], "atoms": ["Si1 0.00 0.00 0.00", "N2 -1.66 -0.39 -0.39", "C3 -1.94 -1.84 -0.56", "C4 -3.17 1.58 -0.56", "H 0.44 -0.40 1.36", "H 0.20 1.46 -0.16", "H 0.82 -0.75 -0.98", "C -3.14 -2.09 -1.47", "C -2.10 -2.58 0.77", "C -2.75 0.38 0.28", "C -2.41 0.80 1.71", "H -4.06 -1.66 -1.07", "H -2.98 -1.68 -2.47", "H -3.30 -3.16 -1.57", "H -1.05 -2.25 -1.07", "H -2.99 -2.25 1.30", "H -1.24 -2.43 1.42", "H -2.20 -3.65 0.59", "H -3.61 -0.29 0.34", "H -1.59 1.53 1.72", "H -2.12 -0.06 2.32", "H -3.27 1.28 2.17", "H -3.47 1.28 -1.56", "H -4.01 2.10 -0.09", "H -2.35 2.30 -0.64", "H -1.42 0.25 -2.06", "H 2.04 0.20 -2.27", "H -1.06 3.03 -2.46", "O -2.70 -0.51 -4.72", "O -3.09 -5.57 -2.53", "H -3.68 3.75 -2.54", "O -1.37 3.94 -2.54", "O -1.11 0.70 -2.90", "O -5.19 -0.64 -3.85", "O 2.64 0.94 -2.42", "O -4.02 1.69 -4.41", "O -4.07 -3.97 -4.31", "Si -2.75 -4.84 -3.95", "O -1.48 -3.85 -3.86", "Si -1.20 -0.07 -4.32", "O -4.59 3.80 -2.87", "O -6.76 -2.37 -2.51", "O -10.16 -2.59 -2.81", "O -0.37 -1.46 -4.32", "Si -4.17 0.14 -4.84", "H -6.55 -3.31 -2.46", "H -2.78 -6.48 -2.43", "H -5.42 -5.73 -2.54", "H -9.27 -2.42 -2.48"]}, "run_times": ["the ground state of a slab in VASP, in PBEsol and then r²SCAN and then HSE06, with its answer to a field (137 atoms): 1,722 s on 16 vCPUs (AMD EPYC).", "a core hole of a slab in VASP, in PBEsol and then r²SCAN and then HSE06, 4 runs (137 atoms): 678 to 992 s each on 16 vCPUs (AMD EPYC)."]}